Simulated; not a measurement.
{"formula": "Ge", "space_group": "Fd-3m", "property": "an insulator's gap by self-consistent GW, the same whatever the starting functional", "method": {"name": "QSGW, starting from the crystal as relaxed in r²SCAN", "program": "VASP 6.6.1; our DFT code", "as_run": ["QSGW, by VASP on top of our DFT code's G₀W₀, on the structure that r²SCAN relaxed in our DFT code, without spin–orbit coupling or phonons. Starting from HSE06, the levels and orbitals are iterated in both G and the screening."], "by_quantity": ["band gap, least direct gap: QSGW"], "in_general": "Quasiparticle self-consistent GW iterates the levels and orbitals until they reproduce themselves, so it doesn't depend on the starting functional. Its screening lacks the attraction between electrons and holes and is too weak, so its gaps were 0.55 eV wider than measured ones on average over 154 crystals (Großmann and colleagues, 2025). Spin–orbit coupling and phonons, which both narrow gaps, are left out. Our DFT code calculates the first step and VASP the further cycles. Our own scripts extrapolate the first step in plane waves and k-points, add the cycles' change, corrected for their coarse mesh, and interpolate onto denser bands."}, "notes": ["QSGW, by VASP on top of our DFT code's G₀W₀, on the structure that r²SCAN relaxed in our DFT code, without spin–orbit coupling or phonons. Starting from HSE06, the levels and orbitals are iterated in both G and the screening."], "structure": {"origin_choice": 2, "cell": {"a": 5.673}, "sites": [["Ge", "8a", 0.125, 0.125, 0.125]], "relaxed_in": "r²SCAN", "starting_structure": "a measured one from the Crystallography Open Database"}, "values": {"band_gap_by_QSGW_in_eV": 0.97, "least_direct_gap_by_QSGW_in_eV": 1.02}, "notes_on_the_results": {"notes": ["Band gap by QSGW: 0.97 eV, indirect, from Γ to L. The least direct gap is 1.02 eV, at Γ. In r²SCAN the conduction-band bottom lies elsewhere, at Γ.", "Between the two edge states HSE06 gives a gap of 0.76 eV, one step of GW from it gives 0.95 and QSGW gives 0.97.", "Convergence: the first step is our DFT code's, extrapolated in its k-mesh and basis. What the cycles add to it is VASP's, on 64 k-points with the screening cut off at 100 eV. A cutoff of 180 eV with more empty bands iterated, on a coarser mesh, changes that by −0.02 eV, which is included. The numerical error is about ±0.09 eV, its largest part from the first step's extrapolations."], "on_the_method": {"caveats": ["The numerical error is about ±0.09 eV, its largest part from the first step's extrapolations."], "uncertainty_of_the_calculation": {"band gap": "0.09 eV"}}}, "run_times": {"this_calculation": ["Our DFT code, G₀W₀@HSE06 quasiparticle energies with their ground state, 3 runs (2 atoms, 118 bands, 100 eV screening cutoff): from 14 s (2×2×2 k-mesh) to 1.9 min (7×7×7 k-mesh) on 4 vCPUs (Intel Xeon), summing to 2.7 min.", "Our DFT code, G₀W₀@HSE06 quasiparticle energies with their ground state, 3 runs (2 atoms, 2×2×2 k-mesh): from 24 s (448 bands, 260 eV screening cutoff) to 2.9 min (843 bands, 400 eV screening cutoff) on 16 vCPUs (Intel Xeon), summing to 5.8 min.", "Our DFT code, HSE06 ground state for G₀W₀, with its SCF unconverged (2 atoms, 2×2×2 k-mesh): 3 s on 4 vCPUs (Intel Xeon).", "Our DFT code, r²SCAN single point with band energies, 2 runs (2 atoms, 8×8×8 k-mesh): 1 s (bands at 2 k-points) and 4 s (bands at 26 k-points) on 4 vCPUs (Intel Xeon)."]}}